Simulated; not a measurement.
{"material": "amorphous SiO₂/largely crystalline HfO₂ with an oxide layer of 50% U and 50% Zr", "family": "dipole layers between amorphous silica and largely crystalline hafnia", "design": {"dopant": "U", "codopant": "Zr", "share": 50}, "added_cations_1e14_per_cm2": {"U": 3.63, "Zr": 3.63}, "method": "Learned potentials made this structure. NEP89 quenched the two films, and PET-MAD relaxed them, and then, with every mass set to 25 u, melted the middle of the stack at 5000 K, held it at 3200 K for 4.5 ps, cooled it to 1400 K in 9 ps and then to 100 K, and relaxed it. r²SCAN at 500 eV (PAW, Γ point, dipole correction) then relaxed it for up to 12 steps, towards 0.12 eV/Å. Atoms tagged 0 stayed where the potentials put them, and those tagged 2 moved as one body. The undoped stacks' and crystalline oxides' values were calculated beforehand in the DFT code, with the same PAW files. A threshold shift is the vacuum step of a blank, which is the same stack with a layer of HfO₂, less this stack's.", "check_against_measurements": "This method missed its check: for six elements, differences between mean shifts were 0.32 V off, where 0.25 was allowed and predicting no change gives 0.44. That supports a large change's direction, and not its size. The other quantities are unchecked. No measured shift was compared for U. No measured shift was compared for Zr.", "limits": "There is no silicon channel, gate metal or fixed charge, and the layer was put at the interface by hand. The potentials have no explicit long-range electrostatics. PET-MAD's energies favour large dipoles more than r²SCAN's do, so it probably exaggerates differences between layers. The slab's free faces can set its gap. The melt's height is fixed by an assumed volume for each oxide, which the added thickness mostly repeats.", "note": "This is one small glass. Its step scatters from glass to glass by 0.6 to 1.2 V, depending on the layer, so only the mean of many is a prediction. A state's shares are as the DFT code divides it among the atoms, and another division would give other shares.", "zero_of_the_shifts": "The blank only adds HfO₂ to HfO₂, which should shift nothing, yet its vacuum step lies 0.26 ± 0.05 V from that of the stack with no layer, for an unknown cause. So the zero of these shifts is unsure by about that much, and those from the blank were mostly more negative than the measured ones. This layer's mean shift is negative from the blank and positive from the stack with no layer, so the calculation doesn't show which way it moves a threshold.", "threshold_shift_of_all_cells_V": {"mean": -0.184, "standard_error": 0.067, "cells": 123, "mean_from_the_stack_with_no_layer": 0.084}, "r2SCAN": {"vacuum_step_hafnia_less_silica_eV": -2.516, "slab_gap_eV": 1.261, "highest_filled_state_shares": {"O": 0.83, "Si": 0.02, "Hf": 0.0, "Zr": 0.0, "U": 0.15}, "lowest_empty_state_shares": {"O": 0.13, "Si": 0.0, "Hf": 0.01, "Zr": 0.0, "U": 0.86}, "threshold_shift_V": 1.094, "largest_force_left_eV_per_angstrom": 0.086, "dopants": {"U": {"effective_coordination_number": 5.33, "oxygen_bond_angstrom": 2.069, "share_of_its_oxygens_on_Si": 0.17, "share_of_its_oxygens_on_Hf": 0.52}, "Zr": {"effective_coordination_number": 5.25, "oxygen_bond_angstrom": 2.08, "share_of_its_oxygens_on_Si": 0.18, "share_of_its_oxygens_on_Hf": 0.55}}, "Si_O_Si_bridges": 42, "oxygens_on_one_Si": 12, "O_O_bonds": 0}, "structure_from_the_learned_potentials": {"cell_angstrom": [10.5, 10.5, 30.0], "elements": "O O Si O O O O O O Si Si O Si Si Si O O O Si O O O Si O O O Si Si O O Si O O O Si O Si O O Si O O O O O Si O Si O Si Si O O Si Si Si O O O O O Si O O O O Si Si O O O O Hf Hf O Hf O O Hf O Hf O O Hf Hf O Hf O Hf O O O O O O Hf O O O O O Hf O Hf O O Hf Hf O O Hf O O O O O O O O O Hf O O O O Hf O O Hf Hf Hf O O Hf O Hf Hf O O O O O Hf O O O O O Zr O U O O Zr O O O O Zr U O U O O Zr O O O O O U O", "tags": "1000010001111101010001000001111010010001110111011001110010010001001010101112121211112221212222111111221111212121222121221211221211112222222211221111111111111111111111111111", "positions_angstrom": [[8.114, 3.747, 10.796], [2.27, 1.735, 8.467], [4.449, 5.534, 6.269], [8.019, 7.15, 5.277], [8.524, 3.012, 6.501], [0.275, 4.604, 10.622], [5.318, 6.712, 5.528], [0.569, 9.319, 8.717], [6.514, 10.289, 7.767], [2.751, 0.741, 9.7], [7.4, 1.179, 15.658], [5.773, 8.737, 9.744], [4.555, 1.865, 14.704], [0.232, 0.86, 11.654], [6.81, 8.898, 8.584], [3.036, 4.205, 17.209], [5.598, 1.404, 5.904], [8.342, 9.027, 9.216], [6.651, 0.181, 6.169], [6.735, 7.722, 7.475], [9.37, 0.597, 7.92], [6.515, 9.788, 18.867], [8.494, 4.187, 7.614], [1.124, 5.967, 8.392], [9.398, 8.479, 6.968], [2.342, 7.92, 7.246], [1.857, 1.486, 6.879], [9.631, 3.492, 10.267], [5.478, 4.203, 10.26], [1.679, 6.686, 16.953], [10.089, 2.368, 14.293], [7.057, 4.287, 8.314], [4.696, 7.444, 11.555], [2.818, 5.676, 6.175], [5.484, 4.293, 8.659], [0.831, 5.152, 18.846], [4.62, 2.615, 6.402], [8.17, 0.663, 5.732], [8.886, 5.684, 7.198], [4.898, 1.046, 11.857], [5.319, 10.001, 12.002], [6.437, 4.372, 12.658], [1.88, 10.378, 6.647], [8.743, 1.667, 14.898], [10.021, 2.018, 10.763], [0.905, 6.002, 10.023], [4.791, 5.529, 7.865], [3.3, 6.702, 11.875], [4.04, 1.269, 10.493], [1.972, 9.331, 7.881], [1.638, 6.504, 6.926], [10.238, 7.6, 13.767], [9.925, 9.968, 11.747], [5.808, 8.599, 11.364], [9.27, 1.555, 6.597], [6.573, 7.714, 5.855], [10.372, 7.151, 10.511], [0.367, 1.914, 6.32], [4.869, 4.063, 5.67], [3.55, 6.503, 15.218], [4.868, 2.918, 8.003], [9.285, 6.987, 6.315], [3.149, 9.836, 8.873], [1.57, 7.849, 19.49], [9.59, 3.572, 8.642], [6.321, 9.27, 5.382], [6.587, 3.554, 11.301], [9.541, 9.507, 8.224], [1.638, 0.579, 10.87], [3.066, 2.214, 6.082], [2.409, 6.27, 10.586], [0.346, 6.641, 5.924], [4.79, 4.367, 20.614], [6.847, 1.422, 18.888], [3.721, 1.597, 16.091], [3.143, 0.659, 23.186], [8.27, 7.178, 16.101], [8.393, 9.751, 22.707], [4.989, 10.011, 20.485], [6.641, 7.346, 24.721], [7.917, 8.768, 17.425], [5.432, 5.253, 16.54], [6.397, 7.312, 17.749], [3.229, 2.29, 17.93], [10.142, 5.906, 23.197], [3.139, 4.532, 24.671], [8.396, 3.242, 24.294], [8.612, 6.109, 12.633], [4.894, 8.494, 24.291], [4.73, 1.242, 18.937], [1.394, 7.023, 22.905], [4.891, 1.777, 22.9], [4.893, 7.025, 22.903], [3.14, 9.783, 24.654], [6.074, 1.297, 14.735], [1.511, 4.288, 20.543], [8.783, 0.124, 18.816], [1.497, 9.073, 15.544], [10.117, 5.678, 21.04], [10.278, 0.44, 21.01], [10.141, 7.345, 24.72], [3.143, 5.906, 23.197], [1.213, 2.504, 18.155], [8.334, 4.093, 20.466], [7.393, 4.818, 15.093], [8.372, 5.37, 18.94], [6.642, 5.909, 23.194], [1.628, 7.351, 14.562], [10.146, 2.092, 24.714], [9.488, 4.939, 16.512], [8.393, 8.496, 24.292], [6.199, 2.004, 11.617], [8.398, 4.501, 22.714], [1.397, 1.776, 22.895], [1.388, 9.748, 22.707], [3.627, 8.286, 17.387], [6.645, 9.788, 24.663], [4.812, 5.658, 19.116], [4.898, 9.749, 22.708], [10.147, 4.535, 24.672], [10.278, 1.54, 19.271], [3.143, 2.089, 24.721], [8.183, 7.85, 19.409], [9.595, 3.754, 13.588], [4.888, 4.499, 22.715], [4.892, 3.242, 24.296], [10.068, 8.446, 20.843], [6.643, 4.535, 24.665], [6.102, 7.252, 19.787], [8.252, 9.56, 20.6], [1.37, 9.546, 20.622], [6.431, 3.218, 20.13], [8.391, 7.025, 22.903], [10.145, 0.657, 23.188], [6.643, 2.095, 24.717], [1.393, 8.492, 24.292], [6.643, 0.66, 23.189], [3.145, 7.343, 24.723], [10.142, 9.786, 24.662], [8.394, 1.776, 22.901], [3.091, 0.128, 21.058], [4.393, 8.26, 19.939], [1.395, 3.241, 24.293], [1.393, 4.497, 22.712], [2.407, 7.674, 12.815], [6.019, 6.937, 14.012], [10.358, 3.111, 20.672], [8.578, 2.618, 19.086], [1.635, 8.799, 17.433], [7.647, 10.134, 16.09], [9.202, 5.644, 14.357], [3.703, 5.374, 12.707], [0.586, 2.776, 15.515], [7.444, 5.591, 16.989], [6.798, 0.64, 21.018], [7.016, 2.008, 17.011], [1.279, 10.434, 18.783], [3.181, 3.254, 19.923], [0.923, 4.386, 16.651], [10.16, 6.899, 19.354], [0.347, 1.451, 13.182], [3.835, 6.316, 17.216], [7.321, 8.297, 11.81], [3.069, 5.511, 21.156], [9.306, 8.078, 11.905], [6.589, 5.651, 21.059], [10.05, 8.255, 17.775], [6.586, 8.589, 21.208], [4.047, 1.402, 13.223], [0.868, 5.452, 14.834], [5.293, 5.296, 14.114], [4.564, 3.517, 14.595]]}, "structure_after_r2SCAN": {"cell_angstrom": [10.5, 10.5, 30.0], "elements": "O O Si O O O O O O Si Si O Si Si Si O O O Si O O O Si O O O Si Si O O Si O O O Si O Si O O Si O O O O O Si O Si O Si Si O O Si Si Si O O O O O Si O O O O Si Si O O O O Hf Hf O Hf O O Hf O Hf O O Hf Hf O Hf O Hf O O O O O O Hf O O O O O Hf O Hf O O Hf Hf O O Hf O O O O O O O O O Hf O O O O Hf O O Hf Hf Hf O O Hf O Hf Hf O O O O O Hf O O O O O Zr O U O O Zr O O O O Zr U O U O O Zr O O O O O U O", "tags": "1000010001111101010001000001111010010001110111011001110010010001001010101112121211112221212222111111221111212121222121221211221211112222222211221111111111111111111111111111", "positions_angstrom": [[8.131, 3.741, 10.799], [2.27, 1.735, 8.467], [4.449, 5.534, 6.269], [8.019, 7.15, 5.277], [8.524, 3.012, 6.501], [0.275, 4.643, 10.622], [5.318, 6.712, 5.528], [0.569, 9.319, 8.717], [6.514, 10.289, 7.767], [2.77, 0.744, 9.689], [7.463, 1.295, 15.623], [5.77, 8.753, 9.747], [4.61, 1.953, 14.684], [0.28, 0.904, 11.648], [6.81, 8.898, 8.584], [3.104, 4.32, 17.192], [5.598, 1.404, 5.904], [8.345, 9.02, 9.229], [6.651, 0.181, 6.169], [6.735, 7.722, 7.475], [9.37, 0.597, 7.92], [6.584, 9.931, 18.833], [8.494, 4.187, 7.614], [1.124, 5.967, 8.392], [9.398, 8.479, 6.968], [2.342, 7.92, 7.246], [1.857, 1.486, 6.879], [9.647, 3.517, 10.26], [5.478, 4.211, 10.261], [1.785, 6.827, 16.931], [10.181, 2.431, 14.274], [7.057, 4.287, 8.314], [4.733, 7.45, 11.565], [2.818, 5.676, 6.175], [5.484, 4.293, 8.659], [0.933, 5.324, 18.822], [4.62, 2.615, 6.402], [8.17, 0.663, 5.732], [8.886, 5.684, 7.198], [4.911, 1.072, 11.856], [5.329, 10.023, 12.02], [6.457, 4.442, 12.617], [1.88, 10.378, 6.647], [8.831, 1.753, 14.893], [10.074, 2.06, 10.769], [0.919, 6.023, 10.009], [4.791, 5.529, 7.865], [3.307, 6.756, 11.86], [4.06, 1.275, 10.491], [1.972, 9.331, 7.881], [1.638, 6.504, 6.926], [10.263, 7.65, 13.696], [9.93, 10.033, 11.733], [5.815, 8.631, 11.36], [9.27, 1.555, 6.597], [6.573, 7.714, 5.855], [10.398, 7.19, 10.488], [0.367, 1.914, 6.32], [4.869, 4.063, 5.67], [3.617, 6.652, 15.178], [4.868, 2.918, 8.003], [9.285, 6.987, 6.315], [3.149, 9.836, 8.873], [1.637, 8.012, 19.447], [9.59, 3.572, 8.642], [6.321, 9.27, 5.382], [6.6, 3.571, 11.282], [9.541, 9.507, 8.224], [1.671, 0.578, 10.876], [3.066, 2.214, 6.082], [2.415, 6.302, 10.59], [0.346, 6.641, 5.924], [4.856, 4.53, 20.576], [6.912, 1.572, 18.856], [3.796, 1.68, 16.088], [3.226, 0.818, 23.148], [8.375, 7.302, 16.104], [8.476, 9.909, 22.67], [5.069, 10.164, 20.459], [6.725, 7.504, 24.683], [7.983, 8.911, 17.394], [5.504, 5.413, 16.488], [6.471, 7.452, 17.718], [3.282, 2.392, 17.909], [10.226, 6.065, 23.16], [3.222, 4.691, 24.633], [8.48, 3.401, 24.256], [8.658, 6.138, 12.557], [4.978, 8.652, 24.254], [4.808, 1.388, 18.914], [1.478, 7.181, 22.867], [4.975, 1.936, 22.863], [4.977, 7.184, 22.865], [3.224, 9.942, 24.616], [6.145, 1.42, 14.701], [1.596, 4.425, 20.508], [8.864, 0.262, 18.785], [1.534, 9.181, 15.496], [10.207, 5.844, 20.996], [10.37, 0.58, 20.966], [10.225, 7.504, 24.682], [3.226, 6.064, 23.16], [1.257, 2.676, 18.131], [8.38, 4.249, 20.438], [7.499, 4.952, 15.047], [8.445, 5.526, 18.922], [6.725, 6.068, 23.157], [1.691, 7.475, 14.509], [10.23, 2.251, 24.676], [9.562, 5.023, 16.529], [8.476, 8.655, 24.254], [6.21, 2.032, 11.636], [8.481, 4.66, 22.677], [1.48, 1.935, 22.858], [1.472, 9.907, 22.669], [3.704, 8.432, 17.367], [6.728, 9.947, 24.626], [4.879, 5.826, 19.073], [4.982, 9.908, 22.67], [10.231, 4.693, 24.634], [10.335, 1.702, 19.244], [3.226, 2.248, 24.683], [8.269, 8.012, 19.372], [9.689, 3.822, 13.566], [4.972, 4.657, 22.677], [4.976, 3.4, 24.258], [10.158, 8.579, 20.82], [6.727, 4.694, 24.628], [6.167, 7.413, 19.747], [8.335, 9.712, 20.573], [1.468, 9.715, 20.585], [6.486, 3.377, 20.083], [8.475, 7.184, 22.865], [10.228, 0.816, 23.15], [6.726, 2.254, 24.679], [1.476, 8.651, 24.254], [6.726, 0.818, 23.151], [3.229, 7.501, 24.686], [10.226, 9.945, 24.625], [8.478, 1.935, 22.863], [3.168, 0.295, 21.019], [4.456, 8.42, 19.931], [1.479, 3.4, 24.256], [1.476, 4.656, 22.674], [2.435, 7.792, 12.763], [6.062, 7.029, 14.014], [10.431, 3.261, 20.643], [8.634, 2.762, 19.085], [1.731, 8.956, 17.388], [7.674, 10.24, 16.041], [9.304, 5.732, 14.262], [3.664, 5.458, 12.76], [0.679, 2.858, 15.49], [7.556, 5.727, 16.941], [6.892, 0.796, 20.977], [7.111, 2.133, 16.976], [1.397, 10.6, 18.735], [3.264, 3.401, 19.885], [0.977, 4.47, 16.628], [10.238, 7.058, 19.331], [0.415, 1.485, 13.18], [3.907, 6.44, 17.163], [7.33, 8.336, 11.809], [3.142, 5.661, 21.113], [9.311, 8.16, 11.817], [6.662, 5.808, 21.02], [10.143, 8.393, 17.744], [6.672, 8.742, 21.17], [4.077, 1.442, 13.23], [0.919, 5.57, 14.817], [5.346, 5.374, 14.065], [4.618, 3.592, 14.596]]}, "run_times": ["melt and quench of 2 cells with the learned potential PET-MAD, 64 runs (172 atoms): 4,223 to 6,069 s each on 4 vCPUs (AMD EPYC).", "r²SCAN relaxation, 127 runs (172 atoms): 439 to 5,403 s each on 16 vCPUs (AMD EPYC, Intel Xeon).", "HSE06 single point, 4 runs (172 atoms): 706 to 1,193 s each on 16 vCPUs (AMD EPYC, Intel Xeon)."]}